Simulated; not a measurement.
{"material": "GaN with La on 16.7% of the cation sites, as a (0001) film at +3% biaxial strain", "series": ["GaN with 8 X on cation sites, in a cell of 48 formula units, as a film at +3% strain: the element X changes", "Wurtzites with 8 La on cation sites, in a cell of 48 formula units, as a film at +3% strain: the host changes", "GaN with n La on cation sites, in a cell of 48 formula units, as a film at +3% strain: the number n changes", "GaN with 8 La on cation sites, in a cell of 48 formula units, as a film: the strain changes"], "method": "Plane-wave PAW DFT in our DFT code, with static nuclei, in a neutral periodic cell of 48 formula units, Ga40La8N48. Structures were searched with the learned potential PET-MAD, which also proposed the steps, and relaxed on r²SCAN+rVV10's forces at the k-point (¼, ¼, ¼). Values in r²SCAN, PBEsol and LDA are each relaxed again in that functional, on its own lattice, and HSE06's are single points on the r²SCAN+rVV10 structures. Energies, gaps and charges are taken on four k-points that include Γ, after a search for lower electronic states, which also tries spin in the main method, and in the others if the gap is narrow. A gap is between the last filled and the first empty level there, a defect's included. The smooth cutoff is centred at 570 eV, or 510 eV in HSE06. The film is a bulk cell with no surfaces, whose plane is held at this strain from the same composition's stress-free wurtzite phase (positive is tensile). Its height is free. The cations are in one fixed quasi-random arrangement. Coordinations are Hoppe's effective ones, with their weighted bond lengths. The dopants' and vacancies' sites aren't searched again in the reversed state, so it can differ in energy. Uniform reversal is a climbing elastic band on which the columns of atoms along c are held in step. The atoms are otherwise free. A barrier is its top over the starting state. That top wasn't tested for a second unstable direction, so a lower way may lie beside it. The polarisation is half the charge that a reversal moves along c, by Berry phases. Those phases, and the images' and the reversed state's energies, are at (¼, ¼, ¼). The steepest slope is the field along c at which the band's own path would run downhill throughout. Nothing is relaxed in a field, so it only estimates the intrinsic coercive field. Real films switch by nuclei and moving walls, at lower fields. The free path holds no atoms, and its barrier depends on the cell's size. It was searched with PET-MAD, on which its way between the saddles rests. The other methods have only the saddle that is highest in the main one.", "known_errors": ["The checks against measurements give mean differences, for r²SCAN+rVV10 unless another method is named. Our marks were set beforehand. A value's is in brackets, and changes between compositions or stresses have to be within 50% of their size, with 80% going the right way.", "The polarisation, against the remanent one of AlScN, AlBN, AlYN, AlGdN, GaScN and ZnMgO films: 7% off on 15 values (mark 10%); the changes are 37% off; 6 of 6 go the right way. This met our marks.", "The steepest slope of a uniform reversal's energy against its polarisation, in stress-free cells, against alloy films' coercive fields: 4.0 times as large on 9 values (mark 50%). This missed our marks. In clamped AlScN it's 6 times. Films switch by nuclei and moving walls.", "That slope's relative changes, against those of coercive fields: the changes are 39% off; 12 of 14 go the right way. This met our marks.", "Barriers have no measured values. Other dopants weren't checked, nor the effects of vacancies.", "VASP's r²SCAN+rVV10 differs by 1% on 6 barriers (of 228 meV per formula unit on average).", "In undoped crystals, on 24 barriers (of 409 meV per formula unit on average), the differences from the RPA are 3% for r²SCAN+rVV10, 4% for r²SCAN, 8% for PBEsol, 4% for LDA and 2% for HSE06.", "The free path is searched twice, the second time harder, and the lower sound one is kept. ", "Our DFT code warns that the Berry phases' mesh is coarse, but 2×2×4 k-points changed 7 polarisations by 0.2% at most.", "Another quasi-random arrangement of the dopants changed 12 uniform barriers by 4% on average, and 19 meV per formula unit at most."], "starting_state": {"r²SCAN+rVV10": {"a_A": 3.412, "c_A": 5.221, "c_over_a": 1.53, "mean_u": 0.389, "least_and_most_buckling_of_a_column_A": [0.11, 0.71], "volume_per_cation_site_A3": 26.33, "by_element": {"Ga": {"coordination": 3.9, "bond_A": 1.991, "bader_charge_e": 1.61}, "La": {"coordination": 4.2, "bond_A": 2.383, "bader_charge_e": 1.87}, "N": {"coordination": 3.5, "bond_A": 2.006, "bader_charge_e": -1.65}}, "mean_stress_in_the_plane_GPa": 8.6}, "gap_eV": {"r²SCAN+rVV10": 1.53, "HSE06": 2.39}}, "uniform_reversal": {"by the layered hexagonal structure": {"motion": "Each buckled layer flattens, and buckles the other way.", "barrier_meV_per_formula_unit": {"r²SCAN+rVV10": 361.6, "r²SCAN": 357.7, "PBEsol": 335.8, "LDA": 353.8, "HSE06": 364.8}, "polarisation_uC_per_cm2": {"r²SCAN+rVV10": 108.8, "r²SCAN": 108.6, "PBEsol": 107.9, "LDA": 110.0}, "steepest_slope_as_a_field_there_and_back_MV_per_cm": {"r²SCAN+rVV10": [31.8, 31.6], "r²SCAN": [31.6, 31.6], "PBEsol": [29.5, 29.5], "LDA": [31.3, 31.3]}, "reversed_state's_energy_meV_per_formula_unit": {"r²SCAN+rVV10": 5.6, "r²SCAN": 4.8, "PBEsol": 4.4, "LDA": 5.5}, "r²SCAN+rVV10": {"anions'_mean_travel_against_the_cations_A": 1.16, "effective_charge_of_an_anion_over_that_travel_e": -3.08, "images": {"charge_switched_uC_per_cm2": [0.0, 2.7, 11.5, 28.7, 52.0, 79.7, 109.6, 137.0, 163.9, 188.2, 206.4, 215.4, 217.7], "energy_meV_per_formula_unit": [0.0, 6.7, 39.8, 123.0, 237.7, 329.7, 362.3, 335.0, 250.9, 133.8, 45.4, 11.8, 5.6], "largest_force_left_eV_per_A": 0.07}}, "top": {"r²SCAN+rVV10": {"a_A": 3.412, "c_A": 5.104, "c_over_a": 1.496, "mean_u": 0.5008, "least_and_most_buckling_of_a_column_A": [-0.03, 0.01], "volume_per_cation_site_A3": 25.73, "by_element": {"Ga": {"coordination": 3.5, "bond_A": 1.939, "bader_charge_e": 1.63}, "La": {"coordination": 4.3, "bond_A": 2.364, "bader_charge_e": 1.87}, "N": {"coordination": 3.0, "bond_A": 1.944, "bader_charge_e": -1.67}}, "mean_stress_in_the_plane_GPa": -1.3}, "gap_eV": {"r²SCAN+rVV10": 1.46, "HSE06": 2.31}}}}, "lowest_free_path_found": {"search": "PET-MAD relaxed 10 paths, towards 1 reversed state. The one that was kept, by its r²SCAN+rVV10 top, began as the route by the layered hexagonal structure, taken by single columns. It has 21 high summits in PET-MAD, of which r²SCAN+rVV10 refined 1.", "barrier_meV_per_formula_unit": {"r²SCAN+rVV10": 60.0, "r²SCAN": 54.6, "PBEsol": 56.3, "LDA": 60.1, "HSE06": 54.2}, "r²SCAN+rVV10": {"barrier_eV_per_cell": 2.88, "barrier_over_the_lowest_uniform_one": 0.17, "columns_at_the_top": {"under a fifth of the way": 10, "on their way": 1, "over four fifths of the way": 13}}, "top": {"r²SCAN+rVV10": {"a_A": 3.412, "c_A": 5.309, "c_over_a": 1.556, "mean_u": 0.4973, "least_and_most_buckling_of_a_column_A": [-0.74, 0.78], "volume_per_cation_site_A3": 26.77, "by_element": {"Ga": {"coordination": 3.8, "bond_A": 1.978, "bader_charge_e": 1.61}, "La": {"coordination": 4.5, "bond_A": 2.428, "bader_charge_e": 1.9}, "N": {"coordination": 3.4, "bond_A": 1.991, "bader_charge_e": -1.66}}, "mean_stress_in_the_plane_GPa": 7.5}, "gap_eV": {"r²SCAN+rVV10": 1.41, "HSE06": 2.24}}}, "changes": {"from": "GaN with La on 16.7% of the cation sites, as a (0001) film at 0% biaxial strain", "the barrier to uniform reversal by the layered hexagonal structure, in meV per formula unit": {"r²SCAN+rVV10": -87.3, "r²SCAN": -76.9, "PBEsol": -87.6, "LDA": -93.0, "HSE06": -79.6, "methods_agree_on_the_sign": "yes"}, "the barrier on the lowest free path found, in meV per formula unit": {"r²SCAN+rVV10": -10.0, "r²SCAN": -7.0, "PBEsol": -8.0, "LDA": -11.1, "HSE06": -3.5, "methods_agree_on_the_sign": "yes"}, "the polarisation that reverses by the layered hexagonal structure, in μC/cm²": {"r²SCAN+rVV10": -11.5, "r²SCAN": -11.0, "PBEsol": -11.9, "LDA": -12.2, "methods_agree_on_the_sign": "yes"}}, "r²SCAN+rVV10_structure_at_the_top_by_the_layered_hexagonal_structure": {"cell_A": [[10.237, 0.0, 0.0], [0.0, 11.821, 0.0], [0.0, 0.0, 10.207]], "fractional_positions": {"Ga": "0.9951 0.0051 0.9627; 0.1598 0.2408 0.9676; 0.9980 0.1632 0.2218; 0.1706 0.4108 0.1778; 0.9927 0.9988 0.4853; 0.1491 0.2456 0.4726; 0.9903 0.1667 0.7277; 0.1600 0.3985 0.7488; 0.0015 0.4983 0.9390; 0.1487 0.7606 0.9655; 0.0128 0.6813 0.2178; 0.1615 0.9345 0.1815; 0.9929 0.4988 0.5163; 0.1519 0.7524 0.4700; 0.9916 0.6739 0.7355; 0.1550 0.9298 0.7546; 0.3345 0.0055 0.9653; 0.5029 0.2513 0.9856; 0.3278 0.1739 0.2045; 0.5084 0.3973 0.2094; 0.5013 0.2478 0.4537; 0.3275 0.1595 0.7330; 0.3379 0.4910 0.9688; 0.4990 0.7485 0.9468; 0.4965 0.9354 0.2212; 0.5061 0.7523 0.4974; 0.5065 0.9206 0.7220; 0.8315 0.2580 0.9705; 0.6730 0.1590 0.2518; 0.6716 0.9952 0.4783; 0.8350 0.2484 0.4842; 0.6675 0.1575 0.6955; 0.8356 0.4160 0.7245; 0.6739 0.5009 0.9741; 0.8408 0.7450 0.9716; 0.8491 0.9209 0.2515; 0.6700 0.5003 0.4735; 0.8411 0.7477 0.4868; 0.6827 0.6729 0.7277; 0.8374 0.9165 0.7046", "La": "0.3231 0.0022 0.4717; 0.5149 0.4017 0.7230; 0.3209 0.6659 0.2107; 0.3100 0.4796 0.4493; 0.3172 0.6708 0.7229; 0.6748 0.0005 0.9751; 0.8641 0.4221 0.2352; 0.6674 0.6791 0.2239", "N": "0.0018 0.0079 0.2190; 0.1537 0.2470 0.1850; 0.9977 0.1582 0.4962; 0.1163 0.3955 0.4642; 0.9913 0.0045 0.7300; 0.1620 0.2361 0.7558; 0.9841 0.1677 0.9545; 0.1651 0.4130 0.9642; 0.0581 0.5311 0.2269; 0.1452 0.7780 0.1637; 0.0064 0.6596 0.5079; 0.1340 0.9045 0.4681; 0.0031 0.4937 0.7296; 0.1337 0.7736 0.7727; 0.9909 0.6573 0.9459; 0.1654 0.9396 0.9693; 0.3302 0.0104 0.2119; 0.5056 0.2353 0.2308; 0.3221 0.2016 0.4519; 0.5243 0.4071 0.4648; 0.3238 0.9979 0.7255; 0.4960 0.2111 0.7068; 0.3389 0.1699 0.9851; 0.5022 0.4124 0.9672; 0.3416 0.4615 0.2038; 0.4891 0.7841 0.2182; 0.3268 0.6920 0.4738; 0.5208 0.9103 0.5030; 0.3100 0.4773 0.7148; 0.5243 0.7556 0.7268; 0.3390 0.6563 0.9660; 0.4768 0.9080 0.9412; 0.6712 0.9970 0.2347; 0.8372 0.2302 0.2576; 0.6654 0.1602 0.4735; 0.8289 0.4211 0.4884; 0.6783 0.9986 0.7197; 0.8262 0.2523 0.6976; 0.6697 0.1928 0.9742; 0.8446 0.4164 0.9715; 0.6555 0.4858 0.1901; 0.8665 0.7614 0.2670; 0.6657 0.6613 0.4817; 0.8333 0.9179 0.4737; 0.6983 0.5170 0.7577; 0.8362 0.7565 0.6918; 0.6717 0.6756 0.9695; 0.8628 0.8981 0.9832"}}, "run_times": ["one route's r²SCAN+rVV10 relaxations and elastic bands in our DFT code, with starts and steps from PET-MAD (96 atoms): 1,394 s on 8 vCPUs (Intel Xeon).", "a search for paths with PET-MAD, and its r²SCAN+rVV10 saddles in our DFT code, 2 runs (96 atoms): 4,309 to 14,726 s each on 8 vCPUs (Intel Xeon).", "r²SCAN+rVV10 single points in our DFT code, with a search for lower electronic states and Bader charges (96 atoms): 448 s on 8 vCPUs (Intel Xeon).", "the phases, bands and saddle relaxed again in r²SCAN, in our DFT code, with steps from PET-MAD (96 atoms): 588 s on 8 vCPUs (Intel Xeon).", "r²SCAN single points in our DFT code, with a search for lower electronic states (96 atoms): 104 s on 8 vCPUs (Intel Xeon).", "the phases, bands and saddle relaxed again in PBEsol, in our DFT code, with steps from PET-MAD (96 atoms): 681 s on 8 vCPUs (Intel Xeon).", "PBEsol single points in our DFT code, with a search for lower electronic states (96 atoms): 92 s on 8 vCPUs (Intel Xeon).", "the phases, bands and saddle relaxed again in LDA, in our DFT code, with steps from PET-MAD (96 atoms): 758 s on 8 vCPUs (Intel Xeon).", "LDA single points in our DFT code, with a search for lower electronic states (96 atoms): 72 s on 8 vCPUs (AMD EPYC).", "HSE06 single points in our DFT code, with a search for lower electronic states (96 atoms): 2,999 s on 16 vCPUs (Intel Xeon).", "r²SCAN+rVV10 single points in our DFT code, with a search for lower electronic states and Berry phases (96 atoms): 417 s on 8 vCPUs (Intel Xeon).", "r²SCAN single points in our DFT code, with a search for lower electronic states and Berry phases (96 atoms): 328 s on 8 vCPUs (Intel Xeon).", "PBEsol single points in our DFT code, with a search for lower electronic states and Berry phases (96 atoms): 1,159 s on 8 vCPUs (Intel Xeon).", "LDA single points in our DFT code, with a search for lower electronic states and Berry phases (96 atoms): 309 s on 8 vCPUs (Intel Xeon)."]}